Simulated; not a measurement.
{"formula": "C5H11NO2S", "space_group": "C2/c", "property": "Bader charges", "method": {"name": "r²SCAN+rVV10, with Bader's analysis of the density", "program": "our DFT code", "known_error": "In our tests on over 100 crystals, our DFT code's and VASP's mean charges of an element differed by 0.01 e in the median, and by about 0.3 e at most, in perchlorates, where our DFT code's match a calculation with all the electrons."}, "notes": ["Sites are numbered by element in the order of the structure's list, and are given only where an element's atoms differ by 0.05 e or more.", "A Bader charge is not an oxidation state: in a salt it's usually smaller, and in an alloy it also counts how the atoms share the space.", "Our own script averages the atoms' charges, and gives any maximum of the density on a bond between two like atoms of a non-metal or metalloid to those atoms.", "The remaining notes are on the crystal's structure and ground state.", "In a crystal of molecules, the gap in r²SCAN+rVV10 was typically 35 to 45% narrower than by G₀W₀ in our tests."], "structure": {"cell": {"a": 30.525, "b": 4.664, "c": 9.729, "beta": 92.97}, "sites": [["C", "8f", 0.0422, 0.1584, 0.1075], ["C", "8f", 0.1087, 0.1829, 0.928], ["C", "8f", 0.1292, 0.3201, 0.8047], ["C", "8f", 0.1738, 0.1928, 0.7739], ["C", "8f", 0.1943, 0.374, 0.6632], ["H", "8f", 0.0092, 0.2249, 0.1313], ["H", "8f", 0.0423, 0.073, 0.591], ["H", "8f", 0.0649, 0.2156, 0.1935], ["H", "8f", 0.1044, 0.0486, 0.4146], ["H", "8f", 0.1075, 0.2969, 0.7122], ["H", "8f", 0.1294, 0.2176, 0.0219], ["H", "8f", 0.1335, 0.4503, 0.3246], ["H", "8f", 0.171, 0.0291, 0.2394], ["H", "8f", 0.1962, 0.0316, 0.965], ["H", "8f", 0.2017, 0.3942, 0.9485], ["H", "8f", 0.236, 0.164, 0.8693], ["O", "8f", 0.1866, 0.3017, 0.5394], ["O", "8f", 0.2157, 0.4102, 0.2036], ["N", "8f", 0.2039, 0.1965, 0.8987], ["S", "8f", 0.0557, 0.3439, 0.9526]], "relaxed_in": "r²SCAN+rVV10", "starting_structure": "a measured one from the Crystallography Open Database"}, "values": {"mean_charges_e": {"C": 0.37, "H": 0.17, "O": -1.28, "N": -1.19, "S": -0.03}, "charges_of_unlike_sites_e": {"C1": -0.14, "C2": -0.09, "C3": 0.02, "C4": 0.3, "C5": 1.75, "H1": 0.07, "H2": 0.06, "H3": 0.03, "H4": 0.04, "H5": 0.04, "H6": 0.03, "H7": 0.02, "H8": 0.08, "H9": 0.51, "H10": 0.52, "H11": 0.52}, "mean_basin_volumes_Å3": {"C": 7.8, "H": 5.3, "O": 17.0, "N": 12.5, "S": 28.3}}, "ground_state": {"method": "r²SCAN+rVV10", "program": "our DFT code", "energy_above_hull_meV_per_atom": 96, "magnetic_order": "none"}, "run_times": {"this_property": ["Our DFT code, r²SCAN+rVV10 single point with Bader charges (80 atoms, 60 k-points): 57 s on 16 vCPUs (Intel Xeon)."]}}